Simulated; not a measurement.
{"formula": "C18H16FNO", "space_group": "P2_1", "property": "electric field gradients and quadrupole couplings", "method": {"name": "r²SCAN+rVV10", "program": "dft", "known_error": "In our tests on 74 crystals, 83 quadrupole couplings of various elements lay typically 10% from the measured ones, and within 25% four times in five, though small ones can be far off."}, "notes": ["The gradients are for atoms at rest. Vzz is the tensor's principal value of largest size. A coupling is the size of eQVzz/h, for the isotope's tabulated quadrupole moment Q (Stone, IAEA, INDC(NDS)-0833, 2021). A site's number counts its element's sites in the structure's order.", "Our tests had no ²H, and no ¹⁴N in a molecule. Where water or a CH₃, NH₃ or NH₄ group turns, a measured coupling is an average, and can be far smaller.", "The remaining notes are on the crystal's structure and ground state.", "In a crystal of molecules, the gap in r²SCAN+rVV10 was typically 35 to 45% narrower than by G₀W₀ in our tests."], "caution": "Some of these results are doubtful; see the notes after them.", "structure": {"cell": {"a": 5.286, "b": 7.862, "c": 16.139, "beta": 95.69}, "sites": [["C", "2a", 0.015, -0.0064, 0.4665], ["C", "2a", 0.0158, 0.4575, 0.2307], ["C", "2a", 0.0382, 0.8552, 0.1688], ["C", "2a", 0.0468, 0.9123, 0.3207], ["C", "2a", 0.06, 0.5475, 0.1594], ["C", "2a", 0.1021, -0.0064, 0.5506], ["C", "2a", 0.1451, 0.7636, 0.0335], ["C", "2a", 0.1497, 0.91, 0.4081], ["C", "2a", 0.152, 0.8426, 0.2568], ["C", "2a", 0.169, 0.3206, 0.2572], ["C", "2a", 0.2339, 0.8851, 0.1047], ["C", "2a", 0.2545, 0.5, 0.1113], ["C", "2a", 0.2978, 0.5999, 0.0346], ["C", "2a", 0.3264, 0.9097, 0.5779], ["C", "2a", 0.3764, 0.8266, 0.4366], ["C", "2a", 0.3617, 0.2759, 0.2092], ["C", "2a", 0.4044, 0.3601, 0.1367], ["C", "2a", 0.4629, 0.8261, 0.5205], ["H", "2a", -0.0067, 0.0593, 0.5943], ["H", "2a", 0.1083, 0.4539, 0.8366], ["H", "2a", 0.139, 0.9976, 0.7347], ["H", "2a", 0.1322, 0.4804, 0.6923], ["H", "2a", 0.1609, 0.5586, 0.5543], ["H", "2a", 0.1257, 0.825, 0.9725], ["H", "2a", 0.1405, 0.2504, 0.3132], ["H", "2a", 0.231, 1.0173, 0.0842], ["H", "2a", 0.2391, 0.5234, 0.9792], ["H", "2a", 0.3315, 0.7745, 0.2667], ["H", "2a", 0.3968, 0.9087, 0.6433], ["H", "2a", 0.3622, 0.2598, 0.4591], ["H", "2a", 0.4266, 0.854, 0.1312], ["H", "2a", 0.4419, 0.8195, 0.8983], ["H", "2a", 0.4861, 0.7605, 0.3933], ["H", "2a", 0.4999, 0.6275, 0.0337], ["O", "2a", 0.1115, 0.218, 0.95], ["N", "2a", 0.0952, 0.1946, 0.8614], ["F", "2a", 0.4823, 0.6455, 0.7655]], "relaxed_in": "r²SCAN+rVV10", "starting_structure": "a measured one from the Crystallography Open Database"}, "values": {"sites": {"C1": {"Vzz_1e21_V_per_m2": 3.01, "asymmetry": 0.13}, "C2": {"Vzz_1e21_V_per_m2": 2.67, "asymmetry": 0.08}, "C3": {"Vzz_1e21_V_per_m2": 2.6, "asymmetry": 0.29}, "C4": {"Vzz_1e21_V_per_m2": 2.82, "asymmetry": 0.5}, "C5": {"Vzz_1e21_V_per_m2": -2.23, "asymmetry": 0.19}, "C6": {"Vzz_1e21_V_per_m2": 3.05, "asymmetry": 0.11}, "C7": {"Vzz_1e21_V_per_m2": 3.83, "asymmetry": 0.19}, "C8": {"Vzz_1e21_V_per_m2": 2.8, "asymmetry": 0.32}, "C9": {"Vzz_1e21_V_per_m2": 2.29, "asymmetry": 0.79}, "C10": {"Vzz_1e21_V_per_m2": 2.12, "asymmetry": 0.22}, "C11": {"Vzz_1e21_V_per_m2": 1.08, "asymmetry": 0.76}, "C12": {"Vzz_1e21_V_per_m2": 2.68, "asymmetry": 0.14}, "C13": {"Vzz_1e21_V_per_m2": -0.88, "asymmetry": 0.97}, "C14": {"Vzz_1e21_V_per_m2": 2.87, "asymmetry": 0.19}, "C15": {"Vzz_1e21_V_per_m2": 2.78, "asymmetry": 0.17}, "C16": {"Vzz_1e21_V_per_m2": -4.34, "asymmetry": 0.92}, "C17": {"Vzz_1e21_V_per_m2": 1.96, "asymmetry": 0.2}, "C18": {"Vzz_1e21_V_per_m2": 3.15, "asymmetry": 0.07}, "H1": {"Vzz_1e21_V_per_m2": 2.87, "asymmetry": 0.06, "isotope": "2H", "quadrupole_coupling_size_MHz": 0.198, "highest_NQR_line_MHz": 0.152}, "H2": {"Vzz_1e21_V_per_m2": 2.66, "asymmetry": 0.02, "isotope": "2H", "quadrupole_coupling_size_MHz": 0.184, "highest_NQR_line_MHz": 0.139}, "H3": {"Vzz_1e21_V_per_m2": 2.92, "asymmetry": 0.06, "isotope": "2H", "quadrupole_coupling_size_MHz": 0.202, "highest_NQR_line_MHz": 0.155}, "H4": {"Vzz_1e21_V_per_m2": 2.77, "asymmetry": 0.07, "isotope": "2H", "quadrupole_coupling_size_MHz": 0.192, "highest_NQR_line_MHz": 0.147}, "H5": {"Vzz_1e21_V_per_m2": 2.84, "asymmetry": 0.07, "isotope": "2H", "quadrupole_coupling_size_MHz": 0.196, "highest_NQR_line_MHz": 0.151}, "H6": {"Vzz_1e21_V_per_m2": 2.69, "asymmetry": 0.05, "isotope": "2H", "quadrupole_coupling_size_MHz": 0.186, "highest_NQR_line_MHz": 0.142}, "H7": {"Vzz_1e21_V_per_m2": 2.91, "asymmetry": 0.06, "isotope": "2H", "quadrupole_coupling_size_MHz": 0.201, "highest_NQR_line_MHz": 0.154}, "H8": {"Vzz_1e21_V_per_m2": 2.76, "asymmetry": 0.01, "isotope": "2H", "quadrupole_coupling_size_MHz": 0.191, "highest_NQR_line_MHz": 0.144}, "H9": {"Vzz_1e21_V_per_m2": 2.7, "asymmetry": 0.02, "isotope": "2H", "quadrupole_coupling_size_MHz": 0.187, "highest_NQR_line_MHz": 0.141}, "H10": {"Vzz_1e21_V_per_m2": 2.84, "asymmetry": 0.08, "isotope": "2H", "quadrupole_coupling_size_MHz": 0.196, "highest_NQR_line_MHz": 0.151}, "H11": {"Vzz_1e21_V_per_m2": 2.89, "asymmetry": 0.07, "isotope": "2H", "quadrupole_coupling_size_MHz": 0.2, "highest_NQR_line_MHz": 0.153}, "H12": {"Vzz_1e21_V_per_m2": 2.86, "asymmetry": 0.06, "isotope": "2H", "quadrupole_coupling_size_MHz": 0.198, "highest_NQR_line_MHz": 0.151}, "H13": {"Vzz_1e21_V_per_m2": 2.71, "asymmetry": 0.02, "isotope": "2H", "quadrupole_coupling_size_MHz": 0.187, "highest_NQR_line_MHz": 0.141}, "H14": {"Vzz_1e21_V_per_m2": 2.94, "asymmetry": 0.07, "isotope": "2H", "quadrupole_coupling_size_MHz": 0.203, "highest_NQR_line_MHz": 0.156}, "H15": {"Vzz_1e21_V_per_m2": 2.9, "asymmetry": 0.07, "isotope": "2H", "quadrupole_coupling_size_MHz": 0.2, "highest_NQR_line_MHz": 0.153}, "H16": {"Vzz_1e21_V_per_m2": 2.65, "asymmetry": 0.03, "isotope": "2H", "quadrupole_coupling_size_MHz": 0.183, "highest_NQR_line_MHz": 0.139}, "O": {"Vzz_1e21_V_per_m2": -23.2, "asymmetry": 0.84, "isotope": "17O", "quadrupole_coupling_size_MHz": 14.4, "highest_NQR_line_MHz": 3.9}, "N": {"Vzz_1e21_V_per_m2": -13.5, "asymmetry": 0.7, "Vzz_axis": "at 64° to its shortest bond (to C)", "isotope": "14N", "quadrupole_coupling_size_MHz": 6.65, "highest_NQR_line_MHz": 6.15}, "F": {"Vzz_1e21_V_per_m2": 27.4, "asymmetry": 0.17}}}, "ground_state": {"method": "r²SCAN+rVV10", "program": "dft", "energy_above_hull_meV_per_atom": 263, "magnetic_order": "none"}, "notes_on_the_results": {"notes": ["By Löwdin's projections, N's p orbital along the axis of Vzz holds 1.65 electrons, and the two across it 1.01 each on average. These counts move charge from anions to cations, so they compare only between sites with like neighbours, and to about 0.03 electron. In our tests such counts followed large changes of a gradient, but not always those of about 10%.", "Where the asymmetry is near 1, Vzz's sign and axis say little."]}, "run_times": {"this_property": ["r²SCAN+rVV10 single point with electric field gradients (74 atoms, 64 k-points): 63 s on 16 vCPUs (Intel Xeon).", "r²SCAN+rVV10 single point (74 atoms, 64 k-points): 42 s on 16 vCPUs (AMD EPYC).", "Together these used 28 vCPU-minutes."]}}